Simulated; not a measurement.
{"formula": "BiCoO(AsO4)", "space_group": "P-1", "property": "dielectric response", "method": {"name": "r²SCAN+U (U = 2.3 eV on Co) finite displacements for the vibrations and the Born charges, by forces and Berry phases, and HSE06 perturbation theory for the electronic permittivity, at 0 K, in its magnetic order", "program": "dft", "known_error": "In our tests of this method on magnetic insulators in which HSE06 gave a value, most of them with a U, the electronic permittivity was typically 5% from the measured one (12 crystals, whose mean errors reached 10%), and the static one typically 7% (15, many measured at room temperature, whose mean errors reached 21%)."}, "notes": ["The indices and the reflectance, at normal incidence, hold well below the gap and above the vibrations, and the polarisability is by Clausius and Mossotti's relation. A single permittivity is a mean over directions, and the single index and the reflectance follow from the mean electronic permittivity. The principal indices are listed lowest first, and the birefringence is their spread.", "Tensors have x along a and y in the plane of a and b, and a Born tensor is that of the atom at its site's listed position, with a row for each direction of the field. An element's sites are numbered in the structure's order.", "The listed frequencies are harmonic, at Γ and transverse, with each degenerate set given once. Stability away from Γ wasn't calculated.", "The values leave out spin–orbit coupling.", "The remaining notes are on the crystal's structure and ground state.", "In our tests on oxides, the gap in r²SCAN with a U missed measured ones by 0.5 eV on average, and was about as often too wide as too narrow.", "With spin–orbit coupling a gap in r²SCAN+U is usually too narrow, so it needn't be nearer the real one than the gap without.", "r²SCAN+U can choose the wrong magnetic order, or give one to a crystal that really has none."], "caution": "Some of these results are doubtful; see the notes after them.", "values": {"static_permittivity": 13.2, "electronic_permittivity": 4.06, "ionic_permittivity": 9.17, "refractive_index": 2.01, "principal_refractive_indices": [1.972, 2.008, 2.063], "birefringence": 0.091, "reflectance_below_the_gap": 0.113, "electronic_polarisability_Å3_per_formula_unit": 12.9, "static_permittivity_tensor": [[12.3, 4.1, -0.7], [4.1, 14.2, 0.4], [-0.7, 0.4, 13.1]], "electronic_permittivity_tensor": [[3.99, 0.16, -0.03], [0.16, 4.15, -0.01], [-0.03, -0.01, 4.03]], "born_charges_e": [{"site": "Bi", "mean": 4.13, "tensor": [[4.06, 0.75, -0.27], [1.11, 4.0, -0.21], [-0.35, 0.07, 4.32]]}, {"site": "Co", "mean": 2.36, "tensor": [[2.66, -0.04, -0.14], [-0.32, 2.14, 0.13], [0.02, 0.19, 2.29]]}, {"site": "As", "mean": 3.8, "tensor": [[3.22, 0.67, 0.23], [0.16, 4.02, 0.17], [0.15, -0.42, 4.16]]}, {"site": "O1", "mean": -2.11, "tensor": [[-1.76, -0.31, -0.27], [-0.14, -1.3, 0.42], [-0.48, 0.63, -3.26]]}, {"site": "O2", "mean": -2.09, "tensor": [[-1.8, -0.55, 0.84], [-0.43, -2.31, 0.69], [1.02, 0.71, -2.17]]}, {"site": "O3", "mean": -2.26, "tensor": [[-2.39, -0.38, -0.21], [-0.22, -2.84, -0.18], [-0.31, -0.47, -1.55]]}, {"site": "O4", "mean": -1.79, "tensor": [[-2.06, 0.19, 0.22], [0.22, -1.37, -0.16], [0.37, -0.04, -1.94]]}, {"site": "O5", "mean": -2.05, "tensor": [[-1.95, -0.32, -0.41], [-0.38, -2.34, -0.86], [-0.44, -0.67, -1.86]]}], "infrared_active_frequencies_cm-1": [97, 112, 137, 167, 193, 214, 217, 240, 254, 307, 311, 377, 400, 406, 433, 469, 523, 770, 783, 815, 832], "permittivity_that_each_adds": [1.6, 1.16, 0.91, 0.41, 0.82, 0.64, 0.17, 0.07, 0.38, 0.23, 0.55, 0.05, 0.57, 0.14, 0.46, 0.08, 0.39, 0.21, 0.15, 0.11, 0.06], "other_optical_frequencies_cm-1": [62, 84, 110, 125, 135, 151, 185, 188, 217, 224, 236, 272, 325, 337, 368, 424, 445, 457, 479, 593, 757, 760, 815, 828], "highest_polar_longitudinal_frequency_cm-1": 879}, "structure": {"cell": {"a": 5.266, "b": 6.844, "c": 6.865, "alpha": 110.08, "beta": 108.23, "gamma": 96.34}, "sites": [["Bi", "2i", 0.0892, 0.2609, 0.0271], ["Co", "2i", 0.3343, 0.8721, 0.7292], ["As", "2i", 0.3456, 0.3164, 0.6113], ["O", "2i", 0.0855, 0.2782, 0.3713], ["O", "2i", 0.2282, 0.1579, 0.7243], ["O", "2i", 0.2689, 1.0047, 0.0455], ["O", "2i", 0.3673, 0.7445, 0.4237], ["O", "2i", 0.4271, 0.5794, 0.7903]], "relaxed_in": "r²SCAN+U (U = 2.3 eV on Co)", "starting_structure": "a calculated one from the Materials Project"}, "ground_state": {"method": "r²SCAN+U", "program": "dft", "energy_above_hull_meV_per_atom": 0, "magnetic_order": "antiferromagnetic"}, "notes_on_the_results": {"notes": ["Perturbation theory here doesn't take r²SCAN with spin, so the electronic permittivity is HSE06's, on the same structure. The field's k-mesh was a little too coarse. So HSE06's response is corrected by half of the change that PBEsol+U shows from that mesh to a converged one, since HSE06's electronic permittivity changed by about that share in our tests. Uncorrected, the mean electronic permittivity is 3.98.", "Of the 9.17 that the ions add to the mean permittivity, 1.60 comes from the vibration at 97 cm⁻¹ (kinetic energy 43% Bi, 31% O and 18% As), 1.16 from that at 112 cm⁻¹ (37% Bi, 27% Co, 21% O and 16% As) and 0.91 from that at 137 cm⁻¹ (40% Bi, 27% O and 24% As). The polar vibrations' mean frequency, weighted by what each adds and taken over inverse squares, is 153 cm⁻¹.", "The lowest optical vibration's kinetic energy is 83% Bi, and the highest one's 91% O.", "The structure's symmetry forbids piezoelectricity.", "For comparison, the crystal was relaxed again and calculated wholly in PBEsol, with a U of 3.32 eV on Co. Its volume there is 1.0% smaller. That gives a mean electronic permittivity of 4.86 and a static one of 14.5, with the lowest vibration at 61 cm⁻¹. That relaxation, and any run in PBEsol with phonons or Berry phases, count in this record's times, but not in its values.", "The remaining notes are on the crystal's structure and ground state.", "The ground state's band edges weren't searched for again with spin–orbit coupling, so its gap with that may be too wide."]}, "run_times": {"this_property": ["r²SCAN+U finite-difference Γ-point phonons with their ground state (32 atoms, 24 k-points, spin-polarised): 3.4 h on 16 vCPUs (AMD EPYC).", "r²SCAN+U single point with Berry-phase polarisation, 49 runs (32 atoms, 30 k-points, spin-polarised): 2.0 to 4.8 min each on 16 vCPUs (AMD EPYC), summing to 2.8 h.", "HSE06 single point (32 atoms, 6 k-points, spin-polarised): 6.7 min on 16 vCPUs (AMD EPYC).", "HSE06 DFPT permittivity and Born charges with their ground state (32 atoms, 6 k-points, spin-polarised): 46 min on 32 vCPUs (AMD EPYC).", "PBEsol+U single point, 4 runs (32 atoms, spin-polarised): from 10 s (24 k-points) to 31 s (96 k-points) on 16 vCPUs (AMD EPYC), summing to 79 s.", "PBEsol+U search for the lowest filling of the orbitals (32 atoms, 6 k-points, spin-polarised, light settings): 1.8 min on 4 vCPUs (AMD EPYC).", "PBEsol+U single point with band energies, 4 runs (32 atoms, 96 k-points, spin-polarised): from 38 s (bands at 44 k-points) to 62 s (bands at 108 k-points) on 16 vCPUs (AMD EPYC), summing to 3.2 min.", "PBEsol+U DFPT permittivity and Born charges with their ground state (32 atoms, 6 k-points, spin-polarised): 3.5 min on 16 vCPUs (AMD EPYC).", "PBEsol+U DFPT permittivity and Born charges with their ground state (32 atoms, 40 k-points, 256-point k-mesh for the field's response in a reduced basis, spin-polarised): 30 min on 32 vCPUs (Intel Xeon).", "PBEsol+U relaxation (32 atoms, 24 k-points, spin-polarised, 6 steps): 19 s on 16 vCPUs (AMD EPYC).", "PBEsol+U DFPT Γ-point phonons, permittivity and Born charges with their ground state (32 atoms, 40 k-points, 256-point k-mesh for the field's response in a reduced basis, spin-polarised): 2.1 h on 32 vCPUs (Intel Xeon).", "Together these used 213 vCPU-hours."]}}